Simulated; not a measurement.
{"material": "amorphous SiO₂/largely crystalline HfO₂ with an oxide layer of 75% Zr and 25% Ca", "family": "dipole layers between amorphous silica and largely crystalline hafnia", "design": {"dopant": "Zr", "codopant": "Ca", "share": 25}, "added_cations_1e14_per_cm2": {"Ca": 1.81, "Zr": 5.44}, "method": "Learned potentials made this structure. NEP89 quenched the two films, and PET-MAD relaxed them, and then, with every mass set to 25 u, melted the middle of the stack at 5000 K, held it at 3200 K for 4.5 ps, cooled it to 1400 K in 9 ps and then to 100 K, and relaxed it. r²SCAN at 500 eV (PAW, Γ point, dipole correction) then relaxed it for up to 12 steps, towards 0.12 eV/Å. Atoms tagged 0 stayed where the potentials put them, and those tagged 2 moved as one body. The undoped stacks' and crystalline oxides' values were calculated beforehand in the DFT code, with the same PAW files. A threshold shift is the vacuum step of a blank, which is the same stack with a layer of HfO₂, less this stack's.", "check_against_measurements": "This method missed its check: for six elements, differences between mean shifts were 0.32 V off, where 0.25 was allowed and predicting no change gives 0.44. That supports a large change's direction, and not its size. The other quantities are unchecked. No measured shift was compared for Ca. No measured shift was compared for Zr.", "limits": "There is no silicon channel, gate metal or fixed charge, and the layer was put at the interface by hand. The potentials have no explicit long-range electrostatics. PET-MAD's energies favour large dipoles more than r²SCAN's do, so it probably exaggerates differences between layers. The slab's free faces can set its gap. The melt's height is fixed by an assumed volume for each oxide, which the added thickness mostly repeats.", "note": "This is one small glass. Its step scatters from glass to glass by 0.6 to 1.2 V, depending on the layer, so only the mean of many is a prediction. A state's shares are as the DFT code divides it among the atoms, and another division would give other shares.", "zero_of_the_shifts": "The blank only adds HfO₂ to HfO₂, which should shift nothing, yet its vacuum step lies 0.26 ± 0.05 V from that of the stack with no layer, for an unknown cause. So the zero of these shifts is unsure by about that much, and those from the blank were mostly more negative than the measured ones.", "threshold_shift_of_all_cells_V": {"mean": -0.308, "standard_error": 0.065, "cells": 126, "mean_from_the_stack_with_no_layer": -0.053}, "r2SCAN": {"vacuum_step_hafnia_less_silica_eV": -1.332, "slab_gap_eV": 3.546, "highest_filled_state_shares": {"O": 0.94, "Si": 0.04, "Hf": 0.0, "Ca": 0.02, "Zr": 0.01}, "lowest_empty_state_shares": {"O": 0.32, "Si": 0.01, "Hf": 0.03, "Ca": 0.0, "Zr": 0.64}, "threshold_shift_V": -0.526, "largest_force_left_eV_per_angstrom": 0.114, "dopants": {"Ca": {"effective_coordination_number": 4.15, "oxygen_bond_angstrom": 2.249, "share_of_its_oxygens_on_Si": 0.57, "share_of_its_oxygens_on_Hf": 0.29}, "Zr": {"effective_coordination_number": 4.88, "oxygen_bond_angstrom": 2.073, "share_of_its_oxygens_on_Si": 0.41, "share_of_its_oxygens_on_Hf": 0.5}}, "Si_O_Si_bridges": 41, "oxygens_on_one_Si": 14, "O_O_bonds": 0}, "structure_from_the_learned_potentials": {"cell_angstrom": [10.5, 10.5, 29.0], "elements": "O O Si O Si O O O O O Si Si O O O O O O O Si O O Si O O O O O Si O O O O Si O Si O Si O O Si O O O Si O O O Si O Si Si Si Si Si O O O O O O O O O Si Si Si Si O Si O Si Hf O O O Hf Hf O O O O O O Hf Hf O O O O O O O O O O O O O O O Hf Hf O O Hf Hf O O Hf Hf O O O Hf O O Hf Hf Hf O Hf O O O O O Hf O O Hf Hf O Hf O O O O Hf Hf O O Hf Hf O Ca O O O O O Zr O O O Zr O O Ca Zr O Zr Zr O O Zr", "tags": "0001001101111000001110110011010100000101011001001011111111001111100000001122122121212221211112212222221121111222212211221121211222112111121211121111111111111111111111", "positions_angstrom": [[3.497, 2.172, 6.197], [4.709, 10.22, 8.524], [0.591, 2.062, 8.559], [7.455, 2.574, 9.026], [2.102, 1.363, 6.207], [1.678, 7.81, 5.099], [0.766, 2.176, 10.14], [6.317, 6.262, 14.406], [9.574, 1.588, 8.215], [8.462, 0.65, 10.542], [6.892, 3.941, 9.598], [9.132, 5.326, 11.441], [5.653, 3.498, 10.582], [1.025, 2.388, 5.542], [9.637, 4.157, 6.29], [4.038, 8.484, 5.751], [7.383, 0.137, 8.166], [5.687, 0.768, 6.357], [5.147, 8.383, 10.22], [1.173, 7.723, 15.374], [9.956, 6.316, 10.439], [10.448, 8.305, 8.832], [4.823, 2.136, 10.077], [7.983, 4.605, 10.554], [1.365, 6.654, 7.48], [8.922, 6.267, 7.911], [7.805, 7.668, 9.832], [2.528, 8.269, 9.649], [2.509, 8.99, 5.857], [5.419, 2.474, 16.73], [2.26, 10.498, 5.332], [5.519, 0.817, 10.788], [4.19, 7.248, 8.128], [8.236, 1.189, 9.034], [9.948, 6.637, 5.564], [6.011, 10.142, 7.498], [7.526, 5.428, 5.87], [4.066, 8.647, 9.098], [5.747, 3.474, 6.272], [4.74, 5.645, 16.452], [4.978, 2.168, 6.812], [8.653, 10.471, 15.982], [9.488, 1.663, 12.786], [4.911, 2.234, 8.455], [9.001, 5.64, 6.419], [9.953, 4.168, 12.197], [5.216, 6.1, 6.232], [1.629, 1.094, 7.756], [8.624, 0.461, 12.156], [0.963, 3.523, 7.919], [6.48, 7.703, 10.83], [9.251, 7.176, 9.214], [5.89, 10.321, 12.034], [1.967, 1.664, 11.138], [10.173, 10.318, 16.499], [7.067, 0.673, 12.861], [5.976, 6.315, 11.451], [2.734, 8.214, 15.246], [6.573, 4.87, 8.325], [2.074, 9.091, 7.41], [6.765, 8.92, 11.9], [8.314, 6.084, 12.598], [9.372, 9.61, 12.509], [1.771, 2.393, 12.59], [9.27, 3.174, 13.307], [6.244, 4.941, 6.718], [4.938, 7.596, 6.76], [1.471, 7.997, 8.405], [6.199, 8.6, 7.032], [1.042, 6.544, 5.881], [1.518, 5.007, 5.597], [0.704, 3.779, 6.317], [1.284, 6.492, 18.524], [4.603, 0.095, 20.194], [6.415, 6.624, 22.086], [9.915, 4.101, 21.896], [6.663, 4.101, 19.784], [8.164, 5.508, 22.378], [8.16, 9.387, 23.831], [5.91, 7.862, 17.443], [6.414, 4.099, 21.894], [1.346, 5.324, 20.209], [2.914, 6.623, 22.087], [0.865, 8.094, 19.628], [4.664, 5.509, 22.378], [1.163, 0.261, 22.363], [8.167, 6.948, 23.898], [8.161, 2.918, 19.371], [9.913, 1.38, 22.078], [8.469, 5.001, 16.057], [8.247, 5.258, 20.351], [10.138, 0.016, 18.144], [4.569, 5.332, 20.214], [4.662, 9.388, 23.835], [4.664, 6.948, 23.901], [1.196, 2.779, 19.94], [6.411, 9.352, 21.882], [4.662, 4.134, 23.847], [9.914, 6.626, 22.076], [4.662, 1.693, 23.892], [9.914, 9.354, 21.88], [6.415, 8.098, 23.468], [4.627, 6.548, 18.478], [2.955, 0.081, 18.19], [2.914, 9.349, 21.881], [6.866, 6.18, 16.356], [9.832, 3.967, 19.672], [1.841, 10.481, 13.98], [3.672, 1.549, 14.962], [1.163, 5.509, 22.376], [9.914, 8.096, 23.463], [1.165, 4.135, 23.848], [1.163, 1.692, 23.894], [2.998, 2.579, 17.996], [2.914, 8.098, 23.468], [2.913, 1.375, 22.076], [0.308, 8.863, 16.212], [6.507, 9.24, 19.766], [9.914, 2.842, 23.476], [6.414, 2.841, 23.474], [0.781, 0.989, 16.222], [1.232, 1.428, 18.427], [8.162, 4.134, 23.85], [5.644, 10.326, 15.422], [2.912, 4.099, 21.892], [5.073, 3.721, 14.258], [4.892, 2.826, 19.682], [4.662, 0.259, 22.362], [1.159, 6.947, 23.898], [6.413, 1.376, 22.08], [9.737, 9.363, 19.771], [4.65, 1.266, 18.475], [8.163, 1.692, 23.896], [2.899, 9.189, 19.703], [1.214, 0.086, 20.164], [2.941, 5.112, 18.152], [4.8, 8.084, 19.878], [1.162, 9.387, 23.834], [2.973, 3.88, 19.802], [8.164, 0.262, 22.362], [8.12, 10.496, 20.348], [4.588, 10.034, 12.919], [6.982, 9.429, 16.589], [2.914, 2.841, 23.472], [0.487, 7.536, 13.942], [8.733, 7.902, 13.799], [10.474, 3.01, 17.758], [3.333, 2.341, 10.548], [6.289, 0.034, 18.194], [7.675, 3.434, 13.546], [2.004, 3.761, 15.575], [10.326, 4.488, 16.373], [7.9, 7.834, 15.85], [2.019, 0.099, 11.122], [8.174, 8.384, 18.995], [3.787, 3.934, 16.391], [2.932, 7.717, 18.254], [0.997, 6.381, 16.356], [1.056, 9.087, 12.245], [5.711, 1.976, 14.828], [10.067, 5.441, 18.276], [6.421, 5.055, 12.992], [1.583, 1.997, 14.473], [6.414, 5.355, 18.268], [10.186, 3.208, 14.647], [3.588, 9.923, 14.638]]}, "structure_after_r2SCAN": {"cell_angstrom": [10.5, 10.5, 29.0], "elements": "O O Si O Si O O O O O Si Si O O O O O O O Si O O Si O O O O O Si O O O O Si O Si O Si O O Si O O O Si O O O Si O Si Si Si Si Si O O O O O O O O O Si Si Si Si O Si O Si Hf O O O Hf Hf O O O O O O Hf Hf O O O O O O O O O O O O O O O Hf Hf O O Hf Hf O O Hf Hf O O O Hf O O Hf Hf Hf O Hf O O O O O Hf O O Hf Hf O Hf O O O O Hf Hf O O Hf Hf O Ca O O O O O Zr O O O Zr O O Ca Zr O Zr Zr O O Zr", "tags": "0001001101111000001110110011010100000101011001001011111111001111100000001122122121212221211112212222221121111222212211221121211222112111121211121111111111111111111111", "positions_angstrom": [[3.497, 2.172, 6.197], [4.709, 10.22, 8.524], [0.591, 2.062, 8.559], [7.477, 2.591, 9.044], [2.102, 1.363, 6.207], [1.678, 7.81, 5.099], [0.788, 2.186, 10.144], [7.046, 6.843, 14.481], [9.574, 1.588, 8.215], [8.592, 0.743, 10.548], [6.957, 3.982, 9.608], [9.302, 5.316, 11.361], [5.702, 3.614, 10.563], [1.025, 2.388, 5.542], [9.637, 4.157, 6.29], [4.038, 8.484, 5.751], [7.383, 0.137, 8.166], [5.687, 0.768, 6.357], [5.173, 8.344, 10.207], [1.728, 8.258, 15.502], [10.088, 6.24, 10.296], [10.448, 8.305, 8.832], [4.838, 2.302, 10.062], [8.045, 4.652, 10.577], [1.365, 6.654, 7.48], [8.922, 6.267, 7.911], [7.886, 7.693, 9.832], [2.536, 8.306, 9.644], [2.509, 8.99, 5.857], [5.998, 3.07, 16.69], [2.26, 10.498, 5.332], [5.508, 0.995, 10.8], [4.19, 7.248, 8.128], [8.236, 1.189, 9.034], [9.948, 6.637, 5.564], [6.011, 10.142, 7.498], [7.526, 5.428, 5.87], [4.079, 8.65, 9.102], [5.747, 3.474, 6.272], [5.497, 6.226, 16.546], [4.978, 2.168, 6.812], [9.367, 11.118, 16.118], [9.65, 1.799, 12.904], [4.911, 2.234, 8.455], [9.001, 5.64, 6.419], [10.116, 4.183, 12.137], [5.216, 6.1, 6.232], [1.629, 1.094, 7.756], [8.809, 0.627, 12.167], [0.963, 3.523, 7.919], [6.584, 7.875, 10.824], [9.297, 7.168, 9.192], [6.059, 10.56, 12.003], [2.082, 1.897, 11.116], [10.882, 10.917, 16.62], [7.247, 0.92, 12.787], [6.187, 6.566, 11.661], [3.284, 8.715, 15.333], [6.573, 4.87, 8.325], [2.074, 9.091, 7.41], [6.924, 9.211, 11.691], [8.689, 6.207, 12.545], [9.582, 9.784, 12.532], [1.918, 2.661, 12.554], [9.593, 3.325, 13.43], [6.244, 4.941, 6.718], [4.938, 7.596, 6.76], [1.471, 7.997, 8.405], [6.199, 8.6, 7.032], [1.042, 6.544, 5.881], [1.518, 5.007, 5.597], [0.704, 3.779, 6.317], [2.007, 7.17, 18.588], [5.405, 0.864, 20.255], [7.225, 7.409, 22.146], [10.725, 4.886, 21.956], [7.428, 4.867, 19.863], [8.974, 6.294, 22.438], [8.97, 10.173, 23.892], [6.585, 8.535, 17.381], [7.224, 4.885, 21.954], [2.144, 6.078, 20.286], [3.724, 7.408, 22.148], [1.609, 8.797, 19.686], [5.474, 6.295, 22.438], [1.973, 1.046, 22.424], [8.977, 7.734, 23.958], [8.882, 3.632, 19.473], [10.723, 2.166, 22.138], [9.231, 5.701, 16.016], [9.049, 5.993, 20.406], [10.902, 0.668, 18.251], [5.352, 6.082, 20.264], [5.472, 10.174, 23.896], [5.474, 7.733, 23.961], [1.973, 3.511, 19.994], [7.221, 10.137, 21.943], [5.472, 4.92, 23.907], [10.724, 7.412, 22.136], [5.472, 2.478, 23.953], [10.724, 10.14, 21.941], [7.225, 8.884, 23.529], [5.371, 7.259, 18.518], [3.748, 0.753, 18.227], [3.724, 10.135, 21.942], [7.602, 6.844, 16.435], [10.573, 4.63, 19.766], [2.311, 10.958, 14.115], [4.238, 2.083, 14.764], [1.973, 6.294, 22.437], [10.724, 8.882, 23.523], [1.975, 4.92, 23.909], [1.973, 2.478, 23.955], [3.719, 3.265, 18.044], [3.724, 8.883, 23.529], [3.723, 2.161, 22.137], [0.962, 9.413, 16.409], [7.281, 10.036, 19.84], [10.724, 3.628, 23.536], [7.224, 3.627, 23.535], [1.516, 1.563, 16.312], [1.982, 2.109, 18.502], [8.972, 4.92, 23.911], [6.236, 10.962, 15.411], [3.722, 4.884, 21.953], [5.473, 4.356, 14.407], [5.667, 3.588, 19.662], [5.472, 1.045, 22.422], [1.969, 7.733, 23.958], [7.223, 2.161, 22.14], [10.484, 10.035, 19.857], [5.407, 1.98, 18.5], [8.973, 2.478, 23.957], [3.68, 9.903, 19.762], [2.031, 0.823, 20.228], [3.66, 5.804, 18.2], [5.599, 8.839, 19.881], [1.972, 10.173, 23.895], [3.739, 4.608, 19.862], [8.974, 1.048, 22.423], [8.918, 11.258, 20.4], [4.866, 10.14, 12.982], [7.645, 10.094, 16.551], [3.724, 3.627, 23.532], [0.966, 8.002, 14.123], [9.216, 7.98, 13.8], [11.133, 3.58, 17.846], [3.35, 2.664, 10.452], [7.009, 0.711, 18.176], [7.987, 3.64, 13.806], [2.552, 4.311, 15.607], [11.027, 5.012, 16.428], [8.595, 8.501, 15.851], [2.337, 0.35, 11.15], [8.894, 9.075, 19.124], [4.406, 4.594, 16.394], [3.668, 8.397, 18.354], [1.688, 6.91, 16.45], [1.385, 9.524, 12.464], [6.266, 2.521, 14.803], [10.84, 6.012, 18.322], [6.812, 5.491, 13.209], [2.122, 2.494, 14.478], [7.219, 6.117, 18.343], [10.637, 3.534, 14.667], [4.098, 10.43, 14.747]]}, "run_times": ["melt and quench of 2 cells with the learned potential PET-MAD, 64 runs (166 atoms): 1,982 to 6,646 s each on 4 vCPUs (AMD EPYC, Intel Xeon).", "r²SCAN relaxation, 126 runs (166 atoms): 110 to 870 s each on 16 vCPUs (AMD EPYC, Intel Xeon).", "HSE06 single point, 4 runs (166 atoms): 451 to 991 s each on 16 vCPUs (AMD EPYC, Intel Xeon)."]}